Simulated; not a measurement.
{"formula": "La4Cu3O4Se4", "space_group": "I-42m", "property": "magnetic ground state among collinear orders", "method": {"name": "r²SCAN", "program": "dft", "known_error": "On metals with no moment on V to Ni or in an f shell in our tests, it told rightly whether a magnet has a net moment or is an antiferromagnet in 4 of 7, gave moments to 7 of 18 that have no magnetic order, and made weak magnets' moments several times too large. Its competing phases and elements may have used any of our builds. Put on one zero, their energies agreed within 0.13 meV per atom in nine of ten, but about one magnetic run in fifty ended in another state."}, "notes": ["r²SCAN binds monovalent Cu in oxides too weakly against divalent Cu and the metal, by about 0.1 eV for each Cu atom in our test against measurement. So it makes Cu₂O unstable against CuO and Cu, though the real one is stable."], "values": {"magnetic_order": "none", "kind_of_order_is_decided_in_this_method": true, "net_moment_μB_per_formula_unit": 0.0}, "structure": {"cell": {"a": 5.744, "c": 17.384}, "sites": [["La", "8i", 0.2481, 0.2481, 0.1791], ["Cu", "2a", 0, 0, 0], ["Cu", "4c", 0, 0.5, 0], ["O", "4d", 0, 0.5, 0.25], ["O", "4e", 0, 0, 0.2513], ["Se", "8i", 0.2503, 0.2503, 0.4198]], "relaxed_in": "r²SCAN", "starting_structure": "a calculated one, made by putting other elements into a structure from the Materials Project or the Crystallography Open Database and relaxing it with the learned potential PET-OMat"}, "ground_state": {"method": "r²SCAN", "program": "dft", "energy_above_hull_meV_per_atom": 1}, "notes_on_the_results": {"notes": ["No lower state came from starting with parallel spins."]}}